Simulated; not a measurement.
{"formula": "CaV4O8", "space_group": "Cm", "property": "altermagnetism and spin splitting", "method": {"name": "r²SCAN+U (U = 1 eV on V)", "program": "dft", "known_error": "Its classing of a given order agreed with a second analysis for all 137 antiferromagnets in our tests, so it is as sure as the calculated order and structure."}, "notes": ["These values belong to the calculated collinear order, which may well not be the real one, and another order would have others.", "In the calculated order, spins are opposed in all of the V1–V4 pairs at 2.99 Å and in none of the V2–V3 pairs at 2.99 Å. An element's sites are numbered as they come in the structure. The real crystal's pattern can be another.", "The remaining notes are on the crystal's structure and ground state.", "In our tests on oxides, the gap in r²SCAN with a U missed measured ones by 0.5 eV on average, and was about as often too wide as too narrow.", "r²SCAN+U can choose the wrong magnetic order, or give one to a crystal that really has none."], "caution": "The crystal's structure or ground state is in some doubt; see the notes after the results.", "structure": {"cell": {"a": 13.372, "b": 3.05, "c": 9.627, "beta": 132.2}, "sites": [["Ca", "2a", 0, 0, 0], ["V", "2a", 0.0711, 0, 0.7315], ["V", "2a", 0.2614, 0, 0.4063], ["V", "2a", 0.576, 0, 0.421], ["V", "2a", 0.7708, 0, 0.0886], ["O", "2a", 0.2099, 0, 0.5372], ["O", "2a", 0.2714, 0, 0.9575], ["O", "2a", 0.2433, 0, 0.1955], ["O", "2a", 0.5843, 0, 0.6204], ["O", "2a", 0.5657, 0, 0.8818], ["O", "2a", 0.6105, 0, 0.247], ["O", "2a", 0.8758, 0, 0.529], ["O", "2a", 0.9507, 0, 0.282]], "relaxed_in": "r²SCAN+U (U = 1 eV on V)", "starting_structure": "a calculated one from the Materials Project"}, "values": {"is_altermagnet": false, "largest_spin_moment_within_a_sphere_μB": 1.44}, "ground_state": {"method": "r²SCAN+U", "program": "dft", "energy_above_hull_meV_per_atom": 99, "magnetic_order": "antiferromagnetic", "kind_of_order_is_decided_in_this_method": false}, "notes_on_the_results": {"notes": ["It isn't an altermagnet, since a translation takes one spin's atoms to the other's, which makes the two spins' bands the same at every k-point. None of the orders that were searched is one.", "The remaining notes are on the crystal's structure and ground state.", "The crystal's relaxation moved far from the starting structure."]}}